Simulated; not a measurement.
{"material": "amorphous Ga₂O₃ on GaAs", "family": "amorphous insulators on silicon, germanium and other cubic channels", "design": {"channel": "GaAs", "host": "Ga", "guest": null, "share": 0.5, "nitrogen": 0}, "what": "one periodic stack of amorphous Ga₂O₃ and GaAs(001), with two interfaces", "formula": "Ga110As40O105", "method": "A stack is periodic, with two abrupt interfaces on GaAs(001), and has no native oxide, interlayer, hydrogen or fixed charge. Both of the channel's faces end in Ga. The insulator has just enough extra anions to take the electrons of the faces' cut bonds. The insulator was melted and quenched between the faces by the learned potential PET-MAD, with every mass set to 25 u, under restraints that keep the channel whole, its back bonds free of anions, the anions apart and the film unpolarised. Then r²SCAN relaxed it for up to about eight steps at one k-point, with the channel's inner planes held, and lined up the two sides by the potentials at their atoms. The insulator's edges are medians over 6 cells of the glass alone, which PET-MAD quenched and r²SCAN relaxed. They are from PBE0 with 1/ε∞ of exact exchange, in one snapshot of PET-MAD's zero-point and 300 K vibrations. The channel's edges are HSE06's at r²SCAN's lattice, with the valence edge raised as spin–orbit coupling raises r²SCAN's. The code is our DFT code, but for the channel's lattice and spin–orbit shift and the glass's ε∞, which are VASP's.", "check_against_measurements": {"summary": "This method failed its check, against internal photoemission from one group on 12 channels and photoemission from seven groups on silicon. Between channels, a change in the insulator's conduction edge over the channel's valence edge was 0.68 eV off (root mean square), where 0.5 was allowed and predicting no change gives 0.70. A change of insulator was 0.69 eV off for electrons, against 0.64, and 0.87 for holes, against 0.92. Without silica, both were about twice as far off as predicting no change. Against internal photoemission, the conduction edges of insulators other than silica lay 0.5 eV too low on silicon, on average, and 0.5 eV too high on germanium. Barriers for holes were 0.7 eV too high on average, and Al₂O₃'s and HfO₂'s on silicon 0.9 to 2.3 eV too high. Nine of the alloy channels weren't compared, SiGe among them. The channel's gap, which the barrier for electrons subtracts, is unchecked, as are the density, the permittivity and the bonds.", "properties": {}}, "caveats": ["The potential feels no long-range field, and it sets where the ions near the interface end up, and so the interface's dipole. Melting eight pairs again in r²SCAN moved their mean barriers by up to 0.7 eV, and the standard errors leave that out.", "A stack has a gap if r²SCAN gives it over 0.3 eV at its one k-point. The others are averaged in, and the mean is unsound if they are the majority.", "By our own rule, a cell is partly crystallised if its cations' strongest Bragg peak is over half a perfect crystal's. Glassy ones have 0.15 to 0.4 of it, and some lie between.", "The hybrid's gaps of these glasses can miss those of real films by about 2 eV either way. Silica's is 9.9 eV against a measured 8.9 (Afanas'ev and Stesmans, 2000)."], "this_stack": {"electron_barrier_ev": -0.191, "hole_barrier_ev": 3.646, "r2scan_gap_at_one_k_point_ev": 1.011}, "mean_of_all_stacks": {"electron_barrier_ev": 0.021, "hole_barrier_ev": 3.433, "percent_with_a_gap": 100.0}, "partly_crystallised": false, "strongest_bragg_peak_of_the_cations": 0.263, "mean_atom_of_the_channel_faces": {"bonds_to_insulator_anions": 2.188, "bonds_to_insulator_cations": 0.188, "bonds_along_the_face": 0.0, "share_with_under_four_bonds": 0.0}, "largest_force_left_ev_angstrom": 0.089, "quench_ps": 14.7, "structure_from_learned_potential": {"lattice_angstrom": [[11.336, 0.0, 0.0], [0.0, 11.336, 0.0], [0.0, 0.0, 32.868]], "sites_fractional": [["Ga", 0.0328, 0.0328, 0.4316], ["Ga", 0.2586, 0.25, 0.423], ["Ga", 0.0076, 0.4909, 0.4514], ["Ga", 0.2739, 0.7754, 0.4259], ["Ga", 0.518, 0.9814, 0.438], ["Ga", 0.7372, 0.2183, 0.4288], ["Ga", 0.524, 0.5216, 0.4281], ["Ga", 0.7392, 0.7337, 0.4284], ["As", 0.1272, 0.3903, 0.3907], ["As", 0.3949, 0.1198, 0.3899], ["As", 0.1289, 0.8846, 0.3878], ["As", 0.3792, 0.626, 0.3871], ["As", 0.6326, 0.3733, 0.3891], ["As", 0.8859, 0.1273, 0.3865], ["As", 0.6292, 0.8715, 0.3862], ["As", 0.8935, 0.62, 0.395], ["Ga", 0.0056, 0.2596, 0.3455], ["Ga", 0.2573, 0.0073, 0.3456], ["Ga", 0.0025, 0.7511, 0.3471], ["Ga", 0.2511, 0.502, 0.3448], ["Ga", 0.5037, 0.2517, 0.3454], ["Ga", 0.7545, 0.0012, 0.3451], ["Ga", 0.5026, 0.7521, 0.3438], ["Ga", 0.7598, 0.5027, 0.3475], ["As", 0.125, 0.125, 0.3018], ["As", 0.375, 0.375, 0.3018], ["As", 0.125, 0.625, 0.3018], ["As", 0.375, 0.875, 0.3018], ["As", 0.625, 0.125, 0.3018], ["As", 0.875, 0.375, 0.3018], ["As", 0.625, 0.625, 0.3018], ["As", 0.875, 0.875, 0.3018], ["Ga", 0.0, 0.0, 0.2587], ["Ga", 0.25, 0.25, 0.2587], ["Ga", 0.0, 0.5, 0.2587], ["Ga", 0.25, 0.75, 0.2587], ["Ga", 0.5, 0.0, 0.2587], ["Ga", 0.75, 0.25, 0.2587], ["Ga", 0.5, 0.5, 0.2587], ["Ga", 0.75, 0.75, 0.2587], ["As", 0.125, 0.375, 0.2156], ["As", 0.375, 0.125, 0.2156], ["As", 0.125, 0.875, 0.2156], ["As", 0.375, 0.625, 0.2156], ["As", 0.625, 0.375, 0.2156], ["As", 0.875, 0.125, 0.2156], ["As", 0.625, 0.875, 0.2156], ["As", 0.875, 0.625, 0.2156], ["Ga", 0.0, 0.25, 0.1725], ["Ga", 0.25, 0.0, 0.1725], ["Ga", 0.0, 0.75, 0.1725], ["Ga", 0.25, 0.5, 0.1725], ["Ga", 0.5, 0.25, 0.1725], ["Ga", 0.75, 0.0, 0.1725], ["Ga", 0.5, 0.75, 0.1725], ["Ga", 0.75, 0.5, 0.1725], ["As", 0.125, 0.125, 0.1293], ["As", 0.375, 0.375, 0.1293], ["As", 0.125, 0.625, 0.1293], ["As", 0.375, 0.875, 0.1293], ["As", 0.625, 0.125, 0.1293], ["As", 0.875, 0.375, 0.1293], ["As", 0.625, 0.625, 0.1293], ["As", 0.875, 0.875, 0.1293], ["Ga", 0.9999, 0.001, 0.089], ["Ga", 0.2551, 0.244, 0.0832], ["Ga", 0.0031, 0.5006, 0.0843], ["Ga", 0.2543, 0.7426, 0.0873], ["Ga", 0.502, 0.0029, 0.0853], ["Ga", 0.7426, 0.255, 0.0845], ["Ga", 0.501, 0.5013, 0.0851], ["Ga", 0.7515, 0.7448, 0.0832], ["As", 0.1176, 0.3663, 0.0368], ["As", 0.3903, 0.1292, 0.0392], ["As", 0.1243, 0.8751, 0.0491], ["As", 0.3587, 0.6079, 0.0446], ["As", 0.6146, 0.3735, 0.0399], ["As", 0.8744, 0.1176, 0.0455], ["As", 0.616, 0.8685, 0.0392], ["As", 0.8864, 0.6222, 0.0373], ["Ga", 0.9679, 0.2538, 0.9964], ["Ga", 0.2629, 0.9833, 0.0069], ["Ga", 0.0013, 0.7812, 0.9982], ["Ga", 0.2348, 0.4476, 0.9815], ["Ga", 0.4666, 0.2714, 0.9798], ["Ga", 0.7691, 0.9757, 0.0022], ["Ga", 0.4566, 0.7536, 0.0037], ["Ga", 0.7593, 0.4808, 0.9983], ["Ga", 0.8532, 0.4076, 0.5987], ["Ga", 0.7364, 0.1725, 0.7825], ["Ga", 0.6093, 0.4119, 0.746], ["O", 0.1089, 0.5721, 0.8762], ["O", 0.7377, 0.4976, 0.7686], ["Ga", 0.0795, 0.3481, 0.7268], ["Ga", 0.4875, 0.0284, 0.5516], ["O", 0.9624, 0.0018, 0.4787], ["O", 0.7561, 0.7772, 0.6135], ["O", 0.1603, 0.0516, 0.9738], ["O", 0.4794, 0.6948, 0.9508], ["O", 0.7796, 0.9724, 0.5365], ["O", 0.2147, 0.7364, 0.797], ["Ga", 0.3146, 0.6637, 0.7608], ["Ga", 0.5725, 0.4696, 0.6428], ["O", 0.3259, 0.7471, 0.8909], ["Ga", 0.2306, 0.8758, 0.707], ["Ga", 0.4568, 0.254, 0.7789], ["Ga", 0.7434, 0.5525, 0.8198], ["Ga", 0.2076, 0.7948, 0.6053], ["Ga", 0.212, 0.1114, 0.7547], ["O", 0.6141, 0.6348, 0.8358], ["O", 0.2317, 0.7374, 0.4783], ["Ga", 0.3856, 0.283, 0.5946], ["O", 0.5107, 0.4682, 0.4816], ["O", 0.0651, 0.5624, 0.5002], ["Ga", 0.616, 0.2967, 0.5686], ["O", 0.6086, 0.1402, 0.5483], ["O", 0.856, 0.845, 0.9743], ["O", 0.4642, 0.9548, 0.9264], ["Ga", 0.1406, 0.3464, 0.6362], ["O", 0.8599, 0.2072, 0.676], ["O", 0.147, 0.1458, 0.448], ["Ga", 0.8101, 0.8989, 0.7599], ["Ga", 0.2548, 0.7502, 0.943], ["O", 0.455, 0.6642, 0.7882], ["Ga", 0.4371, 0.6992, 0.6682], ["O", 0.3566, 0.7334, 0.621], ["O", 0.3993, 0.4239, 0.9753], ["Ga", 0.1571, 0.1422, 0.8445], ["O", 0.1031, 0.188, 0.6248], ["O", 0.454, 0.3197, 0.5448], ["O", 0.7413, 0.0612, 0.828], ["O", 0.7032, 0.2736, 0.7408], ["Ga", 0.8914, 0.0064, 0.8395], ["Ga", 0.2183, 0.679, 0.8518], ["Ga", 0.4678, 0.5341, 0.8294], ["O", 0.0103, 0.1911, 0.945], ["O", 0.8411, 0.5087, 0.4883], ["Ga", 0.1899, 0.1764, 0.9411], ["O", 0.7582, 0.2648, 0.6033], ["O", 0.2764, 0.7745, 0.5519], ["O", 0.4665, 0.3312, 0.7268], ["O", 0.6558, 0.7544, 0.9044], ["O", 0.1885, 0.3085, 0.8465], ["Ga", 0.7141, 0.8302, 0.667], ["O", 0.5298, 0.3256, 0.6185], ["Ga", 0.9036, 0.0871, 0.924], ["Ga", 0.4133, 0.6652, 0.5691], ["Ga", 0.4175, 0.5474, 0.9381], ["O", 0.8901, 0.5679, 0.5773], ["Ga", 0.3995, 0.0867, 0.9048], ["O", 0.94, 0.3244, 0.5569], ["O", 0.7713, 0.079, 0.9585], ["O", 0.9724, 0.6822, 0.6643], ["Ga", 0.7882, 0.3404, 0.6983], ["O", 0.4984, 0.5218, 0.8902], ["Ga", 0.4948, 0.8186, 0.9016], ["O", 0.4732, 0.1375, 0.8598], ["O", 0.9806, 0.9912, 0.6773], ["Ga", 0.6634, 0.5324, 0.5012], ["O", 0.2876, 0.5029, 0.7532], ["Ga", 0.3504, 0.4308, 0.7074], ["O", 0.7223, 0.583, 0.9539], ["Ga", 0.6479, 0.5841, 0.8997], ["O", 0.0901, 0.8477, 0.7373], ["Ga", 0.7333, 0.2423, 0.9456], ["Ga", 0.3782, 0.4199, 0.5107], ["O", 0.8405, 0.2981, 0.807], ["O", 0.7812, 0.2196, 0.4848], ["O", 0.9313, 0.8944, 0.801], ["O", 0.6328, 0.105, 0.4468], ["O", 0.1842, 0.3503, 0.9367], ["O", 0.0918, 0.7864, 0.9477], ["Ga", 0.9389, 0.1082, 0.7128], ["O", 0.8356, 0.3427, 0.9757], ["O", 0.9092, 0.5658, 0.8152], ["O", 0.2711, 0.3282, 0.4779], ["O", 0.2632, 0.3759, 0.6044], ["O", 0.0002, 0.4332, 0.6307], ["Ga", 0.1848, 0.6496, 0.5267], ["O", 0.3027, 0.5233, 0.8352], ["O", 0.1567, 0.957, 0.5891], ["O", 0.3177, 0.5498, 0.5378], ["Ga", 0.7204, 0.9211, 0.5868], ["O", 0.5687, 0.8927, 0.5696], ["O", 0.6619, 0.441, 0.6914], ["Ga", 0.2306, 0.4054, 0.8004], ["O", 0.699, 0.6641, 0.5351], ["Ga", 0.7041, 0.633, 0.5912], ["Ga", 0.1262, 0.2522, 0.4906], ["Ga", 0.1004, 0.8635, 0.797], ["Ga", 0.7808, 0.7354, 0.9405], ["O", 0.3604, 0.1869, 0.9473], ["O", 0.2861, 0.0205, 0.7185], ["O", 0.7205, 0.9931, 0.6376], ["O", 0.0738, 0.183, 0.7319], ["O", 0.9014, 0.6948, 0.9025], ["O", 0.7666, 0.5017, 0.8735], ["O", 0.975, 0.3962, 0.8827], ["Ga", 0.9366, 0.5553, 0.8723], ["O", 0.2917, 0.2454, 0.778], ["Ga", 0.35, 0.8347, 0.503], ["O", 0.9299, 0.0672, 0.5982], ["Ga", 0.689, 0.0832, 0.502], ["Ga", 0.0046, 0.602, 0.6191], ["O", 0.1985, 0.373, 0.6895], ["O", 0.9901, 0.1386, 0.8489], ["Ga", 0.6192, 0.8097, 0.5153], ["O", 0.9632, 0.7686, 0.5268], ["Ga", 0.0122, 0.1916, 0.5757], ["O", 0.5248, 0.8816, 0.845], ["Ga", 0.8051, 0.1303, 0.6297], ["O", 0.9242, 0.3999, 0.7226], ["O", 0.1049, 0.8137, 0.8546], ["O", 0.5667, 0.1352, 0.7857], ["Ga", 0.139, 0.4116, 0.8876], ["Ga", 0.5717, 0.0394, 0.834], ["O", 0.6421, 0.6171, 0.4504], ["O", 0.8302, 0.8369, 0.7076], ["O", 0.2278, 0.0966, 0.8913], ["O", 0.7051, 0.4028, 0.537], ["O", 0.9952, 0.3379, 0.4757], ["O", 0.8326, 0.0635, 0.7517], ["O", 0.521, 0.402, 0.7993], ["O", 0.4383, 0.5309, 0.6741], ["Ga", 0.9044, 0.4334, 0.7788], ["O", 0.2566, 0.584, 0.9486], ["O", 0.1647, 0.0292, 0.8015], ["Ga", 0.9202, 0.6174, 0.5244], ["O", 0.3271, 0.7427, 0.7112], ["O", 0.6702, 0.8475, 0.7753], ["O", 0.5642, 0.9598, 0.4951], ["O", 0.8065, 0.2011, 0.8968], ["O", 0.0778, 0.4073, 0.7788], ["O", 0.5874, 0.2881, 0.9445], ["O", 0.3878, 0.879, 0.4479], ["O", 0.1214, 0.6617, 0.5871], ["O", 0.3469, 0.9922, 0.5231], ["O", 0.4752, 0.7328, 0.5183], ["Ga", 0.2445, 0.0597, 0.5593], ["Ga", 0.896, 0.2759, 0.8587], ["Ga", 0.0708, 0.0189, 0.632], ["O", 0.151, 0.8611, 0.6567], ["Ga", 0.0119, 0.8155, 0.8991], ["Ga", 0.8527, 0.3475, 0.5089], ["O", 0.1349, 0.17, 0.539], ["O", 0.5399, 0.5957, 0.5988], ["O", 0.5761, 0.767, 0.6799], ["O", 0.7523, 0.818, 0.4763], ["Ga", 0.5679, 0.7717, 0.8061], ["O", 0.9169, 0.9513, 0.8934], ["Ga", 0.993, 0.8204, 0.6899], ["O", 0.3223, 0.8395, 0.9843], ["O", 0.7287, 0.4965, 0.621], ["O", 0.376, 0.1181, 0.5874], ["Ga", 0.8849, 0.8853, 0.5029]]}, "structure_after_r2scan": {"lattice_angstrom": [[11.336, 0.0, 0.0], [0.0, 11.336, 0.0], [0.0, 0.0, 32.868]], "sites_fractional": [["Ga", 0.0258, 0.0312, 0.4316], ["Ga", 0.2529, 0.2476, 0.4236], ["Ga", 0.0077, 0.4895, 0.4494], ["Ga", 0.2678, 0.7738, 0.425], ["Ga", 0.5097, 0.9819, 0.4372], ["Ga", 0.7311, 0.2179, 0.4289], ["Ga", 0.5176, 0.5211, 0.4277], ["Ga", 0.7329, 0.7327, 0.4289], ["As", 0.1255, 0.389, 0.3901], ["As", 0.3896, 0.1201, 0.3902], ["As", 0.1241, 0.8846, 0.3877], ["As", 0.3754, 0.626, 0.3869], ["As", 0.6292, 0.3736, 0.3896], ["As", 0.8807, 0.127, 0.387], ["As", 0.6261, 0.8712, 0.3865], ["As", 0.8899, 0.6193, 0.3963], ["Ga", 0.0026, 0.2569, 0.3454], ["Ga", 0.2545, 0.0055, 0.3454], ["Ga", 0.0002, 0.7493, 0.3471], ["Ga", 0.2503, 0.5015, 0.3443], ["Ga", 0.5021, 0.2509, 0.3454], ["Ga", 0.7525, 0.9998, 0.3449], ["Ga", 0.5014, 0.7512, 0.3437], ["Ga", 0.7578, 0.5018, 0.3476], ["As", 0.125, 0.125, 0.3018], ["As", 0.375, 0.375, 0.3018], ["As", 0.125, 0.625, 0.3018], ["As", 0.375, 0.875, 0.3018], ["As", 0.625, 0.125, 0.3018], ["As", 0.875, 0.375, 0.3018], ["As", 0.625, 0.625, 0.3018], ["As", 0.875, 0.875, 0.3018], ["Ga", 0.0, 0.0, 0.2587], ["Ga", 0.25, 0.25, 0.2587], ["Ga", 0.0, 0.5, 0.2587], ["Ga", 0.25, 0.75, 0.2587], ["Ga", 0.5, 0.0, 0.2587], ["Ga", 0.75, 0.25, 0.2587], ["Ga", 0.5, 0.5, 0.2587], ["Ga", 0.75, 0.75, 0.2587], ["As", 0.125, 0.375, 0.2156], ["As", 0.375, 0.125, 0.2156], ["As", 0.125, 0.875, 0.2156], ["As", 0.375, 0.625, 0.2156], ["As", 0.625, 0.375, 0.2156], ["As", 0.875, 0.125, 0.2156], ["As", 0.625, 0.875, 0.2156], ["As", 0.875, 0.625, 0.2156], ["Ga", 0.0, 0.25, 0.1725], ["Ga", 0.25, 0.0, 0.1725], ["Ga", 0.0, 0.75, 0.1725], ["Ga", 0.25, 0.5, 0.1725], ["Ga", 0.5, 0.25, 0.1725], ["Ga", 0.75, 0.0, 0.1725], ["Ga", 0.5, 0.75, 0.1725], ["Ga", 0.75, 0.5, 0.1725], ["As", 0.125, 0.125, 0.1293], ["As", 0.375, 0.375, 0.1293], ["As", 0.125, 0.625, 0.1293], ["As", 0.375, 0.875, 0.1293], ["As", 0.625, 0.125, 0.1293], ["As", 0.875, 0.375, 0.1293], ["As", 0.625, 0.625, 0.1293], ["As", 0.875, 0.875, 0.1293], ["Ga", 0.997, 0.0034, 0.0888], ["Ga", 0.2523, 0.2454, 0.0832], ["Ga", 0.0004, 0.5013, 0.0843], ["Ga", 0.2508, 0.7445, 0.0874], ["Ga", 0.4999, 0.0041, 0.0851], ["Ga", 0.7392, 0.2572, 0.0846], ["Ga", 0.4972, 0.5034, 0.085], ["Ga", 0.7478, 0.7465, 0.0832], ["As", 0.1063, 0.3618, 0.0375], ["As", 0.3856, 0.1301, 0.0386], ["As", 0.1159, 0.8725, 0.0491], ["As", 0.3503, 0.607, 0.044], ["As", 0.6067, 0.3719, 0.04], ["As", 0.867, 0.1167, 0.0455], ["As", 0.6058, 0.8647, 0.0387], ["As", 0.8795, 0.6222, 0.0371], ["Ga", 0.9556, 0.2503, 0.9957], ["Ga", 0.2497, 0.9874, 0.0084], ["Ga", 0.9879, 0.7826, 0.9982], ["Ga", 0.2177, 0.4514, 0.9831], ["Ga", 0.4478, 0.2692, 0.9781], ["Ga", 0.7559, 0.9769, 0.0035], ["Ga", 0.441, 0.756, 0.0024], ["Ga", 0.7484, 0.4822, 0.9993], ["Ga", 0.8356, 0.4098, 0.598], ["Ga", 0.7136, 0.1729, 0.7822], ["Ga", 0.587, 0.4107, 0.7458], ["O", 0.0866, 0.5703, 0.8753], ["O", 0.7132, 0.4969, 0.7691], ["Ga", 0.0571, 0.35, 0.727], ["Ga", 0.4747, 0.0289, 0.5498], ["O", 0.9578, 0.9992, 0.4793], ["O", 0.7392, 0.7787, 0.6135], ["O", 0.1432, 0.0721, 0.9812], ["O", 0.4589, 0.696, 0.9491], ["O", 0.77, 0.9759, 0.5367], ["O", 0.1917, 0.7356, 0.7968], ["Ga", 0.2913, 0.6632, 0.7605], ["Ga", 0.5542, 0.4719, 0.6421], ["O", 0.3033, 0.7473, 0.8898], ["Ga", 0.2096, 0.8769, 0.7071], ["Ga", 0.4331, 0.2549, 0.7805], ["Ga", 0.72, 0.5518, 0.8204], ["Ga", 0.1906, 0.7967, 0.6047], ["Ga", 0.1884, 0.1129, 0.7557], ["O", 0.5923, 0.6373, 0.8353], ["O", 0.2206, 0.7358, 0.4772], ["Ga", 0.3702, 0.2835, 0.5943], ["O", 0.4998, 0.4695, 0.4814], ["O", 0.0541, 0.5618, 0.5], ["Ga", 0.6002, 0.298, 0.5679], ["O", 0.5953, 0.1421, 0.5477], ["O", 0.8408, 0.8457, 0.9747], ["O", 0.4455, 0.9581, 0.9237], ["Ga", 0.1229, 0.3477, 0.6362], ["O", 0.84, 0.2077, 0.6764], ["O", 0.1396, 0.1452, 0.4481], ["Ga", 0.7865, 0.8994, 0.7593], ["Ga", 0.237, 0.7531, 0.9427], ["O", 0.4317, 0.6636, 0.7879], ["Ga", 0.4174, 0.7002, 0.6684], ["O", 0.3396, 0.7363, 0.6209], ["O", 0.3802, 0.4225, 0.974], ["Ga", 0.1312, 0.1407, 0.8456], ["O", 0.0854, 0.1897, 0.6247], ["O", 0.4392, 0.3219, 0.5448], ["O", 0.7168, 0.0626, 0.8281], ["O", 0.6825, 0.274, 0.7403], ["Ga", 0.8665, 0.0059, 0.8392], ["Ga", 0.1953, 0.6787, 0.8516], ["Ga", 0.4462, 0.5342, 0.8297], ["O", 0.9903, 0.1878, 0.9434], ["O", 0.8259, 0.5102, 0.4894], ["Ga", 0.1697, 0.1799, 0.9419], ["O", 0.7413, 0.2673, 0.6041], ["O", 0.2593, 0.7757, 0.5514], ["O", 0.4431, 0.3327, 0.7281], ["O", 0.638, 0.7557, 0.905], ["O", 0.1631, 0.307, 0.8472], ["Ga", 0.6934, 0.8339, 0.6661], ["O", 0.5141, 0.3275, 0.6182], ["Ga", 0.8788, 0.0866, 0.9238], ["Ga", 0.3977, 0.6673, 0.5693], ["Ga", 0.3957, 0.5471, 0.9376], ["O", 0.8758, 0.5681, 0.5768], ["Ga", 0.3729, 0.0862, 0.9025], ["O", 0.9244, 0.3244, 0.5571], ["O", 0.7511, 0.081, 0.9599], ["O", 0.953, 0.6843, 0.6639], ["Ga", 0.7666, 0.341, 0.6977], ["O", 0.4782, 0.5232, 0.8898], ["Ga", 0.4762, 0.8191, 0.9009], ["O", 0.4376, 0.1331, 0.8551], ["O", 0.9639, 0.9932, 0.6776], ["Ga", 0.6526, 0.5332, 0.5013], ["O", 0.2638, 0.5034, 0.7529], ["Ga", 0.3286, 0.4317, 0.7074], ["O", 0.7038, 0.5848, 0.9552], ["Ga", 0.627, 0.5859, 0.9016], ["O", 0.0688, 0.8468, 0.7374], ["Ga", 0.7158, 0.2451, 0.9473], ["Ga", 0.3666, 0.422, 0.5099], ["O", 0.8158, 0.2991, 0.8074], ["O", 0.7738, 0.22, 0.4852], ["O", 0.9068, 0.8939, 0.8005], ["O", 0.6251, 0.1059, 0.4469], ["O", 0.1604, 0.3533, 0.938], ["O", 0.0751, 0.7933, 0.9472], ["Ga", 0.9177, 0.1087, 0.713], ["O", 0.8222, 0.3427, 0.9764], ["O", 0.8852, 0.5655, 0.8153], ["O", 0.2598, 0.329, 0.4782], ["O", 0.2506, 0.377, 0.6069], ["O", 0.9831, 0.4344, 0.6309], ["Ga", 0.1729, 0.6499, 0.5257], ["O", 0.281, 0.5223, 0.8348], ["O", 0.1421, 0.9597, 0.5895], ["O", 0.3046, 0.5501, 0.5381], ["Ga", 0.7077, 0.9225, 0.586], ["O", 0.5563, 0.8947, 0.5691], ["O", 0.6399, 0.4403, 0.6911], ["Ga", 0.2063, 0.4048, 0.8012], ["O", 0.6816, 0.6649, 0.5357], ["Ga", 0.688, 0.6345, 0.5913], ["Ga", 0.1145, 0.2523, 0.49], ["Ga", 0.0767, 0.8626, 0.7971], ["Ga", 0.763, 0.7361, 0.9415], ["O", 0.3408, 0.1887, 0.9447], ["O", 0.2634, 0.0205, 0.7203], ["O", 0.7036, 0.9944, 0.6372], ["O", 0.0511, 0.1845, 0.7328], ["O", 0.8829, 0.694, 0.9036], ["O", 0.7438, 0.5046, 0.8742], ["O", 0.951, 0.396, 0.883], ["Ga", 0.9142, 0.5556, 0.8724], ["O", 0.268, 0.2472, 0.7784], ["Ga", 0.3356, 0.8354, 0.5022], ["O", 0.9135, 0.0682, 0.5988], ["Ga", 0.6783, 0.0853, 0.5018], ["Ga", 0.9876, 0.6029, 0.619], ["O", 0.177, 0.3722, 0.6901], ["O", 0.9648, 0.1383, 0.8479], ["Ga", 0.6048, 0.8098, 0.5149], ["O", 0.949, 0.768, 0.5272], ["Ga", 0.996, 0.191, 0.5751], ["O", 0.5039, 0.8798, 0.844], ["Ga", 0.7875, 0.1321, 0.6295], ["O", 0.9017, 0.4009, 0.7227], ["O", 0.0797, 0.8119, 0.854], ["O", 0.5447, 0.1368, 0.7848], ["Ga", 0.1146, 0.4106, 0.8886], ["Ga", 0.5466, 0.038, 0.8323], ["O", 0.6326, 0.6187, 0.4505], ["O", 0.8092, 0.8392, 0.7071], ["O", 0.1999, 0.0927, 0.8926], ["O", 0.6912, 0.4038, 0.5378], ["O", 0.9854, 0.341, 0.4756], ["O", 0.8101, 0.064, 0.7514], ["O", 0.499, 0.401, 0.8003], ["O", 0.4185, 0.5323, 0.6747], ["Ga", 0.8801, 0.4338, 0.7788], ["O", 0.2365, 0.5866, 0.9491], ["O", 0.1409, 0.0289, 0.8021], ["Ga", 0.909, 0.6164, 0.5238], ["O", 0.3072, 0.7444, 0.7114], ["O", 0.6446, 0.8534, 0.7746], ["O", 0.5518, 0.962, 0.4953], ["O", 0.783, 0.2018, 0.8972], ["O", 0.0542, 0.4081, 0.779], ["O", 0.5694, 0.2898, 0.9435], ["O", 0.3799, 0.8772, 0.4477], ["O", 0.1063, 0.6621, 0.588], ["O", 0.332, 0.9917, 0.5226], ["O", 0.4599, 0.7354, 0.5191], ["Ga", 0.2301, 0.0603, 0.5586], ["Ga", 0.872, 0.2755, 0.859], ["Ga", 0.0541, 0.0216, 0.632], ["O", 0.1326, 0.8616, 0.6568], ["Ga", 0.9902, 0.8171, 0.8993], ["Ga", 0.8419, 0.3503, 0.5082], ["O", 0.1199, 0.1708, 0.5389], ["O", 0.523, 0.5981, 0.5999], ["O", 0.557, 0.768, 0.6797], ["O", 0.7403, 0.819, 0.4771], ["Ga", 0.5458, 0.7705, 0.8048], ["O", 0.8933, 0.9511, 0.8928], ["Ga", 0.9724, 0.8221, 0.6896], ["O", 0.3076, 0.8438, 0.9831], ["O", 0.7133, 0.4997, 0.6217], ["O", 0.3615, 0.1195, 0.5862], ["Ga", 0.8736, 0.8864, 0.5029]]}, "definitions": "The barrier for holes is the channel's valence edge less the insulator's, and that for electrons is the insulator's conduction edge less the channel's. By our own rule, the glass's valence edge passes over one filled level for every 20 anions, which in oxides usually puts it 0.2 to 0.7 eV under the highest, and with nitrogen can put it further. Its conduction edge passes over up to as many empty levels that are spread over fewer than ten atoms.", "run_times": ["r²SCAN and HSE06 on the channel's crystal in our DFT code (8 atoms): 46 s on 16 vCPUs (Intel Xeon).", "melt, quench and vibrations of the glass with PET-MAD, 6 runs (125 atoms): 2,142 to 2,286 s each on 4 vCPUs (AMD EPYC).", "r²SCAN relaxation of the glass in our DFT code, 6 runs (125 atoms): 135 to 645 s each on 16 vCPUs (AMD EPYC, Intel Xeon).", "levels of the glass in our DFT code, once with HSE06 and twice with dielectric-dependent PBE0, 6 runs (125 atoms): 434 to 827 s each on 16 vCPUs (AMD EPYC).", "melt and quench of the insulator on the channel with PET-MAD, 10 runs (255 atoms): 990 to 4,998 s each on 16 vCPUs (AMD EPYC).", "r²SCAN relaxation of the stack in our DFT code, 10 runs (255 atoms): 244 to 381 s each on 16 vCPUs (AMD EPYC, Intel Xeon)."]}